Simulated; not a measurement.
{"formula": "BaAg2Ga2", "space_group": "P4/nmm", "property": "orbital make-up of the electronic states", "method": {"name": "r²SCAN, with Löwdin's projections of the states", "program": "our DFT code", "known_error": "In our tests on 61 crystals, our DFT code and VASP agreed within 0.05 eV on a centre and 1 point on a share nine times in ten, but another choice of orbitals often changes a share by 10 to 60% of itself, and typically moves a centre by 0.1 eV, or by 0.3 for an early metal's d and 0.7 for a metal's p."}, "notes": ["Our DFT code projects the states on free atoms' orbitals, made orthogonal by Löwdin's method, and our own script averages over energy, so counts and shares are approximate.", "A shell's centre is the mean energy of the middle 80% of its filled states, over all its element's atoms, and its marks are the means around their 10% and 90% points. Its count includes its share of the bonds, so a formally empty shell has one too.", "Energies are from the Fermi level, and states are counted down to −12 eV, or −17 for Ba 5p, Ga 4s and Ga 4p. A shell may have gaps between its marks, so its centre is a mean and needn't be a level. Weight in a distant band can pull a mark far out, and the centre too.", "Densities of states are of both spins, and are converged to about 5%, except beside narrow peaks and in dips. Those at the Fermi level are averaged over about 0.1 eV, so beside a steep edge they take in its tail.", "The rest of the states lies in shells that aren't named, such as most elements' outer s, or in no orbital, as between the atoms. Most metals' empty p shells aren't projected on, so their neighbours' counts and shares take in part of that weight.", "The empty d shell of Ba is projected on for the shares, and not for the counts.", "The d shell of Ba is wide enough to take in part of the neighbours' states, so its weight at the Fermi level can be too high.", "These states are calculated without spin–orbit coupling, which would split Ba 5p."], "caution": "The crystal's structure or ground state is in some doubt; see the notes after the results.", "values": {"filled_shells": {"Ba 5p": {"electrons_per_atom": 6.0, "centre_eV": -13.61, "lower_mark_eV": -13.7, "upper_mark_eV": -13.0}, "Ag 4d": {"electrons_per_atom": 9.8, "centre_eV": -5.12, "lower_mark_eV": -5.9, "upper_mark_eV": -4.4}, "Ga 4s": {"electrons_per_atom": 1.5, "centre_eV": -6.0, "lower_mark_eV": -7.8, "upper_mark_eV": -1.8}, "Ga 4p": {"electrons_per_atom": 2.5, "centre_eV": -2.19, "lower_mark_eV": -6.3, "upper_mark_eV": -0.2}}, "states_at_the_fermi_level_per_eV_per_atom": 0.62, "mean_states_per_eV_per_atom_in_ranges_from_the_fermi_level": {"−1.5 to 0 eV": 0.46, "−0.3 to 0 eV": 0.62, "0 to 0.3 eV": 0.57, "0 to 1.5 eV": 0.45}, "shares_at_the_fermi_level_percent": {"Ga 4p": 60, "Ba 5d": 24, "Ag 4d": 5, "Ga 4s": 3, "the rest": 8}, "states_at_the_fermi_level_per_eV_per_atom_of_its_element": {"Ba 5d": 0.76, "Ag 4d": 0.079, "Ga 4s": 0.052, "Ga 4p": 0.93}}, "structure": {"origin_choice": 2, "cell": {"a": 4.72, "c": 10.554}, "sites": [["Ba", "2c", 0.25, 0.25, 0.2524], ["Ag", "2a", 0.75, 0.25, 0], ["Ag", "2c", 0.25, 0.25, 0.6277], ["Ga", "2b", 0.75, 0.25, 0.5], ["Ga", "2c", 0.25, 0.25, 0.8839]], "relaxed_in": "r²SCAN", "starting_structure": "a calculated one from the Open Quantum Materials Database"}, "ground_state": {"method": "r²SCAN", "program": "our DFT code", "energy_above_hull_meV_per_atom": 58, "magnetic_order": "none"}, "notes_on_the_results": {"notes": ["Within 1.5 eV of the Fermi level the density of states, per eV and atom and averaged over about 0.1 eV, is highest (0.63) at −0.10 eV. It stays above half of that from −1.43 to +1.43 eV. Within 1.5 eV of the Fermi level it is lowest (0.28) at the lower end of that range.", "The remaining notes are on the crystal's structure and ground state.", "Another structure of this formula, one from OQMD in space group I4/mmm, lies 29 meV per atom below the crystal."]}, "run_times": {"this_property": ["Our DFT code, r²SCAN single point with density of states, 2 runs (10 atoms, 256 k-points, 1,372-point k-mesh for the density of states): 22 to 23 s each on 16 vCPUs (AMD EPYC).", "Of these, the runs added for the analysis of the shells (methods run: r²SCAN) used 5.9 vCPU-minutes.", "Of these, the runs added for the analysis of the Fermi level (methods run: r²SCAN) used 6.1 vCPU-minutes.", "A calculation may also rest on runs that weren't added for it."]}}